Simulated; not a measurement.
{"formula": "CaFeRhAs2", "space_group": "I-4m2", "property": "plasma frequency and Fermi velocity", "method": {"name": "r²SCAN", "program": "The DFT code and BoltzTraP2 26.3.1", "known_error": "In our tests on 28 metals, its plasma frequencies missed the measured ones by 13% in the median and were mostly too high, most of all in the magnets Fe and FeSn, at 1.7 and 2.6 times the measured."}, "notes": ["BoltzTraP2 interpolated the bands from 207 irreducible k-points. The sums over the Fermi surface are at 300 K, without spin–orbit coupling, averaged over magnetic domains. The plasma frequency is Drude's, unscreened. All electrons are taken to have one mean free path λ, which isn't calculated. Correlations that make electrons heavier are left out.", "These are the figures of the magnetic order that is given, and can change much with that order.", "The remaining notes are on the crystal's structure and ground state.", "r²SCAN puts the magnetic metals Cr, Fe and Co too low in energy beside many of their compounds, so one that has been made can seem unstable, most of all where that element is among its competing phases.", "r²SCAN can give a metal moments that are too large, or that the real one lacks, and can choose the wrong order."], "caution": "The crystal's structure or ground state is in some doubt; see the notes after the results.", "structure": {"cell": {"a": 4.137, "c": 10.545}, "sites": [["Ca", "2a", 0, 0, 0], ["Fe", "2c", 0, 0.5, 0.25], ["Rh", "2d", 0, 0.5, 0.75], ["As", "4e", 0, 0, 0.3686]], "relaxed_in": "r²SCAN", "starting_structure": "a calculated one, made by putting other elements into a structure from the Materials Project or the Crystallography Open Database and relaxing it with the learned potential PET-OMat"}, "values": {"plasma_frequency_eV": 1.9, "rms_fermi_velocity_1e5_m_per_s": 1.87, "resistivity_times_mean_free_path_1e-16_ohm_m2": 29.6}, "ground_state": {"method": "r²SCAN", "program": "dft", "energy_above_hull_meV_per_atom": 69, "magnetic_order": "antiferromagnetic"}, "notes_on_the_results": {"notes": ["On their own k-mesh, these sums have 0.71 states per eV and atom at the Fermi level.", "The resistivity times λ is 29.5 × 10⁻¹⁶ Ω m² in the ab plane and 29.9 along c, with a harmonic mean of 29.6.", "The remaining notes are on the crystal's structure and ground state.", "In its magnetic order, a distortion strains the crystal by up to 0.2%, which is averaged out in the structure that is given."]}, "run_times": {"this_property": ["r²SCAN single point with band energies, 3 runs (10 atoms, 560 k-points, spin-polarised): from 25 s (bands at 84 k-points) to 52 s (bands at 207 k-points) on 16 vCPUs (AMD EPYC), summing to 1.9 min.", "BoltzTraP2, band interpolation and Boltzmann transport, 2 runs (10 atoms, 12 bands): 4 s (84 irreducible k-points) and 4 s (207 irreducible k-points) on 4 vCPUs (AMD EPYC).", "Together these used 31 vCPU-minutes."]}}